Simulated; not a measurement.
{"formula": "TiV2AuN", "space_group": "P4/mmm", "property": "relaxed structure and formation energy", "method": {"name": "r²SCAN", "program": "our DFT code", "known_error": "On magnetic metals in our tests, it missed measured formation enthalpies by 0.08 eV per atom and volumes by 2% on average. Its competing phases and elements may have used any of our builds. Put on one zero, their energies agreed within 0.13 meV per atom in nine of ten, but about one magnetic run in fifty ended in another state."}, "notes": ["A learned potential took the relaxation's first steps, and DFT finished it. No distortion of lower symmetry was looked for, except any that an order of spins or orbitals brings, so the crystal may be unstable against one.", "The values with spin–orbit coupling rest on a further run, with no atom moved and the spins started along c. All the others leave it out. In our tests on six compounds, our DFT code and VASP differed by 0.01 eV per atom on average in the coupling's effect on the formation energy.", "The hull is built from a list of measured and predicted phases of these elements, in the same method. Most of those were relaxed by a learned potential and then loosely by DFT, which in a few left the potential's cell as it was.", "In our tests the cohesive energies of 22 transition metals missed by 0.4 eV per atom on average, and a compound carries its elements' errors in proportion.", "The states at the Fermi level are averaged over about 0.1 eV.", "The formation energy is relative to ω-Ti (lower in r²SCAN than its usual form), bcc V, fcc Au and N₂ molecules.", "Our list of phases has no other structure of this formula, so none was compared.", "r²SCAN can give a metal moments that are too large, or that the real one lacks, and can choose the wrong order."], "caution": "Some of these results are doubtful; see the notes after them.", "structure": {"cell": {"a": 3.996, "c": 4.12}, "sites": [["Ti", "1a", 0, 0, 0], ["V", "2e", 0, 0.5, 0.5], ["Au", "1c", 0.5, 0.5, 0], ["N", "1b", 0, 0, 0.5]], "relaxed_in": "r²SCAN", "before_relaxation": {"source": "a calculated one from the Alexandria database", "space_group": "P4/mmm", "cell": {"a": 3.952, "c": 4.191}, "sites": [["Ti", "1a", 0, 0, 0], ["V", "2e", 0, 0.5, 0.5], ["Au", "1c", 0.5, 0.5, 0], ["N", "1b", 0, 0, 0.5]]}}, "values": {"formation_energy_eV_per_atom": -0.921, "energy_above_hull_meV_per_atom": 0, "cohesive_energy_eV_per_atom": 5.37, "band_gap_eV": 0.0, "states_at_fermi_level_per_eV_per_atom": 0.37, "unenhanced_sommerfeld_coefficient_mJ_per_K2_per_mol_of_atoms": 0.87, "density_g_per_cm3": 9.1, "volume_Å3_per_atom": 13.16, "magnetic_order": "antiferromagnetic", "kind_of_order_is_decided_in_this_method": true, "net_moment_μB_per_formula_unit": 0.0, "formation_energy_with_spin_orbit_eV_per_atom": -0.942, "band_gap_with_spin_orbit_eV": 0.0, "states_at_fermi_level_with_spin_orbit_per_eV_per_atom": 0.36, "dimensions_of_bonding": 3, "is_polar": false, "nearest_neighbours_Å": {"V–N": 2.0, "Ti–N": 2.06, "Ti–Au": 2.83}, "neighbours": {"Ti": "2 N at 2.06 Å (180° apart), 4 Au at 2.83 Å and 8 V at 2.87 Å", "V": "2 N at 2.00 Å (180° apart), 4 V at 2.83 Å, 4 Ti at 2.87 Å and 4 Au at 2.87 Å", "Au": "4 Ti at 2.83 Å and 8 V at 2.87 Å [cuboctahedron]", "N": "4 V at 2.00 Å and 2 Ti at 2.06 Å [NV₄Ti₂ octahedron]"}, "shortest_distances_of_other_pairs_Å": {"Ti–Ti": 4.0, "Au–Au": 4.0}, "lowest_mixture_of_other_formulas": [{"formula": "TiVN", "space_group": "P4/nmm", "share_of_atoms": 0.36, "formation_energy_eV_per_atom": -1.349, "structure_is_from": "our own calculations"}, {"formula": "V2N", "space_group": "P-31m", "share_of_atoms": 0.24, "formation_energy_eV_per_atom": -1.094, "structure_is_from": "the Materials Project"}, {"formula": "TiAu2", "space_group": "Cmcm", "share_of_atoms": 0.24, "formation_energy_eV_per_atom": -0.489, "structure_is_from": "our own calculations"}, {"formula": "V3Au", "space_group": "Pm-3n", "share_of_atoms": 0.16, "formation_energy_eV_per_atom": -0.121, "structure_is_from": "the Materials Project"}], "energy_above_that_mixture_meV_per_atom": -36}, "notes_on_the_results": {"notes": ["In its magnetic order, a distortion strains the crystal by up to 0.8%, which is averaged out in the structure that is given."]}, "run_times": {"relaxation_and_ground_state": ["The learned potential PET-OMat, first guess at the structure, which DFT may not use (5 atoms): 12 s on 4 vCPUs (AMD EPYC).", "Our DFT code, r²SCAN single point, 14 runs: from 6 s (5 atoms, 128 k-points, spin-polarised) to 21 s (20 atoms, 5×5×5 k-mesh, spin-polarised, light settings) on 4 vCPUs (AMD EPYC), summing to 2.9 min.", "Our DFT code, r²SCAN single point, 2 runs (spin-polarised): 10 s (20 atoms, 160 k-points, light settings) and 17 s (10 atoms, 686 k-points) on 16 vCPUs (AMD EPYC).", "Our DFT code, r²SCAN relaxation (5 atoms, 588 k-points, spin-polarised, 6 steps): 20 s on 4 vCPUs (AMD EPYC).", "Our DFT code, r²SCAN relaxation, 4 runs (spin-polarised): from 7 s (5 atoms, 1,296 k-points, 4 steps) to 24 s (10 atoms, 686 k-points, 4 steps) on 16 vCPUs (AMD EPYC), summing to 62 s.", "Our DFT code, r²SCAN single point with band energies (10 atoms, 686 k-points, bands at 300 k-points, spin-polarised): 26 s on 16 vCPUs (AMD EPYC).", "Our DFT code, r²SCAN single point with density of states (10 atoms, 175 k-points, 1,400-point k-mesh for the density of states, spin-polarised): 12 s on 16 vCPUs (AMD EPYC).", "Our DFT code, r²SCAN+SOC single point with density of states (10 atoms, 175 k-points, 1,400-point k-mesh for the density of states): 48 s on 16 vCPUs (AMD EPYC).", "Together these used 60 vCPU-minutes."]}}